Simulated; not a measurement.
{"formula": "Cu4O(SeO3)3", "space_group": "P-1", "property": "band gap", "method": {"name": "HSE06, without phonons or spin–orbit coupling", "program": "dft", "known_error": "In our tests on nine magnetic oxides of copper, HSE06's gap was always wider than the measured one, by 1.4 eV on average."}, "notes": ["Whether the gap is direct is judged in the zone of the magnetic cell, which is twice as large as the crystal's primitive cell and folds its bands.", "Excitations within a partly filled d shell can absorb light far below this gap.", "The remaining notes are on the crystal's structure and ground state.", "r²SCAN can choose the wrong magnetic order, or give one to a crystal that really has none."], "values": {"band_gap_eV": 3.23, "gap_type": "indirect", "least_direct_gap_eV": 3.28, "sizes_of_the_largest_moments_within_atomic_spheres_μB": {"Cu": 0.75, "O": 0.17}}, "structure": {"cell": {"a": 8.012, "b": 8.182, "c": 8.357, "alpha": 77.81, "beta": 65.6, "gamma": 81.49}, "sites": [["Cu", "2i", 0.0162, 0.3718, 0.1737], ["Cu", "2i", 0.1067, 0.1622, 0.4807], ["Cu", "2i", 0.1799, 0.5493, 0.3901], ["Cu", "2i", 0.4119, 0.4441, 0.7324], ["Se", "2i", 0.1025, 0.2081, 0.8315], ["Se", "2i", 0.3362, 0.8125, 0.5294], ["Se", "2i", 0.4464, 0.2808, 0.1175], ["O", "2i", 0.0171, 0.6424, 0.0421], ["O", "2i", 0.0298, 0.3853, 0.3956], ["O", "2i", 0.0379, 0.7926, 0.2741], ["O", "2i", 0.1296, 0.9215, 0.5729], ["O", "2i", 0.2602, 0.6542, 0.7115], ["O", "2i", 0.2774, 0.3191, 0.6622], ["O", "2i", 0.2842, 0.3321, 0.0296], ["O", "2i", 0.3497, 0.1322, 0.2927], ["O", "2i", 0.3576, 0.7063, 0.3631], ["O", "2i", 0.4111, 0.4577, 0.2181]], "relaxed_in": "r²SCAN", "starting_structure": "a calculated one from the Materials Project"}, "ground_state": {"method": "r²SCAN", "program": "dft", "energy_above_hull_meV_per_atom": 0, "band_gap_eV": 1.04, "magnetic_order": "antiferromagnetic"}, "run_times": {"this_property": ["HSE06 single point with band energies (68 atoms, 4 k-points, bands at 2 k-points, spin-polarised): 2.0 min on 32 vCPUs (AMD EPYC)."]}}